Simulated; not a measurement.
{"series": "on α-cristobalite SiO₂(101) with 4.9 single silanols per nm²: first MCl₃ binds at O–H and loses Cl as HCl; and in this step the radical OH replaces the grafted group's Cl, which leaves as a radical", "what_changes": "the central atom M", "about": "These values are gathered from the members' own records, and the series may have further members that aren't given here. A pair of members is compared in the methods that have both. The methods disagree on it if two put it in opposite orders, each by more than any stated margin, and it's otherwise too close to tell if one is within that margin. Signs are counted likewise. A percentage is null where the mean size is within the margin. Agreement between methods doesn't show that they're right.", "quantities": [{"quantity": "the adsorption energy, in eV", "methods_and_checks": ["Plane-wave PAW DFT on slabs in VASP 6.6.1, with no zero-point terms. A learned potential proposed the structures, r²SCAN+rVV10 converged them, and any other method is a single point on those. This sort of step hasn't been checked against measurements. Where 17 of our saddles' energies from the gas were set against experiments, mostly for small molecules on silicon and metals, r²SCAN+rVV10 was off by 0.38 eV on average (70% of their mean size), and too low in 16. On the same structures the error was 0.30 eV (55%) in rev-vdW-DF2, 0.28 eV (51%) in RPBE. These checks, and any counts of repeated searches, are from calculations in our DFT code, another code. On our DFT code's structures for 81 cases, VASP's barriers and energies differed from that code's by a mean 0.016 eV in r²SCAN+rVV10 (1.4% of their mean size), by 0.009 eV or less in HSE06-D3(BJ) and RPBE (under 1%), and by 0.031 eV in rev-vdW-DF2 (3%). In the 38 quickest of 64 cases that were repeated whole, r²SCAN+rVV10's values differed by a median 0.013 eV (1%). But three of those searches ended with another path or site, and had values up to fourfold, or 1.5 eV, apart. RPBE has no dispersion term, so can put a state that dispersion binds, as it does a large adsorbed molecule, far too high. The methods' agreement is therefore also counted without it."], "members": [{"member": "Al", "note": "Its own record lists a doubt. In its adsorbed state the surface is already a radical, so the gas has begun to react.", "r²SCAN+rVV10": -1.11, "HSE06-D3(BJ)": -0.96, "rev-vdW-DF2": -1.37, "RPBE": -0.96}, {"member": "B", "note": "Its own record lists a doubt. In its adsorbed state the surface is already a radical, so the gas has begun to react.", "r²SCAN+rVV10": -1.48, "HSE06-D3(BJ)": -1.37, "rev-vdW-DF2": -1.7, "RPBE": -1.29}], "agreement": {"margin": 0.03, "all methods but RPBE": {"on_each_member's_sign": {"agree": 2, "disagree": 0}, "on_each_pair's_order": {"agree": 1, "disagree": 0}}, "all methods": {"on_each_member's_sign": {"agree": 2, "disagree": 0}, "on_each_pair's_order": {"agree": 1, "disagree": 0}}, "HSE06-D3(BJ) against r²SCAN+rVV10": {"on_each_member's_sign": {"agree": 2, "disagree": 0}, "on_each_pair's_order": {"agree": 1, "disagree": 0}, "mean_difference": 0.13, "mean_absolute_difference_as_percent_of_the_mean_size": 10.0, "mean_absolute_difference_in_changes_between_members_as_percent_of_their_mean_size": 10.8}, "rev-vdW-DF2 against r²SCAN+rVV10": {"on_each_member's_sign": {"agree": 2, "disagree": 0}, "on_each_pair's_order": {"agree": 1, "disagree": 0}, "mean_difference": -0.24, "mean_absolute_difference_as_percent_of_the_mean_size": 18.5, "mean_absolute_difference_in_changes_between_members_as_percent_of_their_mean_size": 10.8}, "RPBE against r²SCAN+rVV10": {"on_each_member's_sign": {"agree": 2, "disagree": 0}, "on_each_pair's_order": {"agree": 1, "disagree": 0}, "mean_difference": 0.17, "mean_absolute_difference_as_percent_of_the_mean_size": 13.1, "mean_absolute_difference_in_changes_between_members_as_percent_of_their_mean_size": 10.8}}}, {"quantity": "the reaction energy, in eV", "methods_and_checks": ["Plane-wave PAW DFT on slabs in VASP 6.6.1, with no zero-point terms. A learned potential proposed the structures, r²SCAN+rVV10 converged them, and any other method is a single point on those. This sort of step hasn't been checked against measurements. Where 17 of our saddles' energies from the gas were set against experiments, mostly for small molecules on silicon and metals, r²SCAN+rVV10 was off by 0.38 eV on average (70% of their mean size), and too low in 16. On the same structures the error was 0.30 eV (55%) in rev-vdW-DF2, 0.28 eV (51%) in RPBE. These checks, and any counts of repeated searches, are from calculations in our DFT code, another code. On our DFT code's structures for 81 cases, VASP's barriers and energies differed from that code's by a mean 0.016 eV in r²SCAN+rVV10 (1.4% of their mean size), by 0.009 eV or less in HSE06-D3(BJ) and RPBE (under 1%), and by 0.031 eV in rev-vdW-DF2 (3%). In the 38 quickest of 64 cases that were repeated whole, r²SCAN+rVV10's values differed by a median 0.013 eV (1%). But three of those searches ended with another path or site, and had values up to fourfold, or 1.5 eV, apart. RPBE has no dispersion term, so can put a state that dispersion binds, as it does a large adsorbed molecule, far too high. The methods' agreement is therefore also counted without it."], "members": [{"member": "Al", "note": "Its own record lists a doubt.", "r²SCAN+rVV10": -0.56, "HSE06-D3(BJ)": -0.52, "rev-vdW-DF2": -0.7, "RPBE": -0.64}, {"member": "B", "note": "Its own record lists a doubt.", "r²SCAN+rVV10": -1.33, "HSE06-D3(BJ)": -1.32, "rev-vdW-DF2": -1.4, "RPBE": -1.24}], "agreement": {"margin": 0.03, "all methods but RPBE": {"on_each_member's_sign": {"agree": 2, "disagree": 0}, "on_each_pair's_order": {"agree": 1, "disagree": 0}}, "all methods": {"on_each_member's_sign": {"agree": 2, "disagree": 0}, "on_each_pair's_order": {"agree": 1, "disagree": 0}}, "HSE06-D3(BJ) against r²SCAN+rVV10": {"on_each_member's_sign": {"agree": 2, "disagree": 0}, "on_each_pair's_order": {"agree": 1, "disagree": 0}, "mean_difference": 0.025, "mean_absolute_difference_as_percent_of_the_mean_size": 2.6, "mean_absolute_difference_in_changes_between_members_as_percent_of_their_mean_size": 3.9}, "rev-vdW-DF2 against r²SCAN+rVV10": {"on_each_member's_sign": {"agree": 2, "disagree": 0}, "on_each_pair's_order": {"agree": 1, "disagree": 0}, "mean_difference": -0.105, "mean_absolute_difference_as_percent_of_the_mean_size": 11.1, "mean_absolute_difference_in_changes_between_members_as_percent_of_their_mean_size": 9.1}, "RPBE against r²SCAN+rVV10": {"on_each_member's_sign": {"agree": 2, "disagree": 0}, "on_each_pair's_order": {"agree": 1, "disagree": 0}, "mean_difference": 0.005, "mean_absolute_difference_as_percent_of_the_mean_size": 9.0, "mean_absolute_difference_in_changes_between_members_as_percent_of_their_mean_size": 22.1}}}]}